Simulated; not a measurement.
{"formula": "CdZnSeS", "space_group": "R3m", "property": "surface energy and band edges", "of": {"face": "(0 1 -1 5)", "terminations": ["Zn, with S at 0.45 Å beneath it as cut", "Se, with Cd at 0.15 Å beneath it as cut"]}, "method": {"name": "r²SCAN on a slab", "program": "dft"}, "notes": ["The cut breaks 2.8 Cd–S (2.53 Å), 2.8 Cd–Se (2.59 Å) and 2.8 Zn–S (2.43 Å) bonds per nm², for the two new faces together.", "The slab's two sides differ, so its energy and stress are their means, and any pair of numbers is in the order of the terminations.", "The slab is bare and stoichiometric. A learned potential (PET-OMat) chose its cut.", "The remaining notes are on the crystal's structure and ground state.", "The gap in r²SCAN is typically 20 to 30% too narrow, by our tests."], "caution": "Some of these results are doubtful; see the notes after them.", "values": {"mean_surface_energy_J_per_m2": null, "ionisation_energy_eV": null, "electron_affinity_eV": null}, "structure": {"cell": {"a": 4.045, "c": 20.293}, "sites": [["Cd", "3a", 0, 0, 0], ["Zn", "3a", 0, 0, 0.4908], ["Se", "3a", 0, 0, 0.6111], ["S", "3a", 0, 0, 0.1246]], "relaxed_in": "r²SCAN", "starting_structure": "a calculated one from the Alexandria database", "slab": {"atoms": 32, "thickness_A": 21.2, "surface_cell": {"a": 4.04, "b": 9.16, "gamma": 77.2}}}, "ground_state": {"method": "r²SCAN", "program": "dft", "energy_above_hull_meV_per_atom": 86, "magnetic_order": "none"}, "notes_on_the_results": {"notes": ["As cut, the slab seems to have an electric field inside, from a polar cut or from charge that passes between its sides, and it wasn't relaxed. Another termination of this face needn't have one. Such a field tilts a slab's levels, and makes its energy depend on its thickness. So its figures are unreliable, and none is given as a value."], "on_the_method": {"known_error": "None applies, since it gives no value."}}, "run_times": {"this_property": ["The learned potential PET-OMat, first guess at the structure, which DFT may not use (4 atoms): 16 s on 4 vCPUs (Intel Xeon).", "The learned potential PET-OMat, screening and relaxations of candidate slabs, 5 runs (at most 128 atoms): from 45 s (1 face) to 2.8 min (12 faces) on 16 vCPUs (AMD EPYC), summing to 7.0 min.", "r²SCAN relaxation in a fixed cell (28 atoms, 9 k-points, cell with vacuum, 5 steps): 82 s on 4 vCPUs (AMD EPYC 7R13).", "r²SCAN relaxation in a fixed cell, 3 runs (cell with vacuum): from 11 s (20 atoms, 8 k-points, 6 steps) to 27 s (28 atoms, 8 k-points, 7 steps) on 16 vCPUs, summing to 57 s.", "r²SCAN single point, 11 runs: from 3 s (4 atoms, 108 k-points) to 2.0 min (4 atoms, 2,254 k-points) on 4 vCPUs, summing to 7.9 min.", "r²SCAN single point, 12 runs: from 11 s (28 atoms, 15 k-points, cell with vacuum) to 3.5 min (32 atoms, 84 k-points, cell with vacuum) on 16 vCPUs, summing to 16 min.", "r²SCAN single point with band energies, 2 runs (cell with vacuum): 39 s (40 atoms, 9 k-points, bands at 20 k-points) and 73 s (28 atoms, 15 k-points, bands at 26 k-points) on 16 vCPUs.", "r²SCAN single point with band energies, 2 runs (4 atoms, bands at 1 k-point): 4 s (75 k-points) and 5 s (196 k-points) on 4 vCPUs (AMD EPYC).", "HSE06 single point (4 atoms, 196 k-points): 11 s on 16 vCPUs (AMD EPYC).", "HSE06 single point, 2 runs (cell with vacuum): 33 s (28 atoms, 4 k-points) and 37 s (20 atoms, 6 k-points) on 16 vCPUs.", "Together these used 7.8 vCPU-hours.", "These runs were for 6 cuts of its faces together."]}}